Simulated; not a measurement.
{"formula": "TlAgLaCl5", "space_group": "C2/c", "property": "Bader charges", "method": {"name": "r²SCAN+rVV10, with Bader's analysis of the density", "program": "our DFT code", "known_error": "In our tests on over 100 crystals, our DFT code's and VASP's mean charges of an element differed by 0.01 e in the median, and by about 0.3 e at most, in perchlorates, where our DFT code's match a calculation with all the electrons."}, "notes": ["A Bader charge is not an oxidation state: in a salt it's usually smaller, and in an alloy it also counts how the atoms share the space.", "Our own script averages the atoms' charges, and gives any maximum of the density on a bond between two like atoms of a non-metal or metalloid to those atoms.", "The values leave out spin–orbit coupling.", "The remaining notes are on the crystal's structure and ground state.", "r²SCAN+rVV10 puts Cu's and Ag's filled d levels too high, so such a compound's gap is typically 1 to 2 eV too narrow, and can close.", "With spin–orbit coupling a gap in r²SCAN+rVV10 is usually too narrow, so it needn't be nearer the real one than the gap without."], "caution": "The crystal's structure or ground state is in some doubt; see the notes after the results.", "values": {"mean_charges_e": {"Tl": 0.77, "Ag": 0.6, "La": 2.12, "Cl": -0.7}, "mean_basin_volumes_Å3": {"Tl": 31.2, "Ag": 22.8, "La": 20.8, "Cl": 32.8}}, "structure": {"cell": {"a": 8.497, "b": 11.808, "c": 9.838, "beta": 104.38}, "sites": [["Tl", "4e", 0, 0.3832, 0.25], ["Ag", "4e", 0, 0.6537, 0.25], ["La", "4a", 0, 0, 0], ["Cl", "4e", 0, 0.1138, 0.25], ["Cl", "8f", 0.1441, 0.1933, 0.6309], ["Cl", "8f", 0.1846, 0.4191, 0.9798]], "relaxed_in": "r²SCAN+rVV10", "starting_structure": "a calculated one from the Alexandria database"}, "ground_state": {"method": "r²SCAN+rVV10", "program": "our DFT code", "energy_above_hull_meV_per_atom": 108, "magnetic_order": "none"}, "notes_on_the_results": {"notes": ["The remaining notes are on the crystal's structure and ground state.", "The crystal's relaxation moved far from the starting structure."]}, "run_times": {"this_property": ["Our DFT code, r²SCAN+rVV10 single point with Bader charges (16 atoms, 100 k-points): 21 s on 16 vCPUs (Intel Xeon)."]}}